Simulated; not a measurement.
{"formula": "Li5VO4F", "space_group": "Cc", "property": "Bader charges", "method": {"name": "r²SCAN+U (U = 1 eV on V), with Bader's analysis of the density", "program": "our DFT code", "known_error": "In our tests on over 100 crystals, our DFT code's and VASP's mean charges of an element differed by 0.01 e in the median, and by about 0.3 e at most, in perchlorates, where our DFT code's match a calculation with all the electrons."}, "notes": ["Sites are numbered by element in the order of the structure's list, and are given only where an element's atoms differ by 0.05 e or more.", "A Bader charge is not an oxidation state: in a salt it's usually smaller, and in an alloy it also counts how the atoms share the space.", "Our own script averages the atoms' charges, and gives any maximum of the density on a bond between two like atoms of a non-metal or metalloid to those atoms.", "The remaining notes are on the crystal's structure and ground state.", "r²SCAN+U can choose the wrong magnetic order, or give one to a crystal that really has none.", "A U can give moments to a compound with one d electron that really has none, as it does the metal SrVO₃, and VO₂, whose ions really pair."], "caution": "The crystal's structure or ground state is in some doubt; see the notes after the results.", "values": {"mean_charges_e": {"Li": 0.9, "V": 2.07, "O": -1.41, "F": -0.93}, "charges_of_unlike_sites_e": {"O1": -1.37, "O2": -1.43, "O3": -1.38, "O4": -1.45}, "mean_basin_volumes_Å3": {"Li": 3.1, "V": 8.3, "O": 17.1, "F": 15.5}}, "structure": {"cell": {"a": 5.672, "b": 8.826, "c": 8.794, "beta": 102.08}, "sites": [["Li", "4a", 0, 0.1188, 0], ["Li", "4a", 0.048, 0.3445, 0.4897], ["Li", "4a", 0.1611, 0.1685, 0.2995], ["Li", "4a", 0.3002, 0.3366, 0.1172], ["Li", "4a", 0.3493, 0.1187, 0.6095], ["V", "4a", 0.1307, 0.409, 0.7855], ["O", "4a", 0.0278, 0.3404, 0.9487], ["O", "4a", 0.183, 0.3887, 0.3083], ["O", "4a", 0.3239, 0.3387, 0.6665], ["O", "4a", 0.3461, 0.1095, 0.1391], ["F", "4a", 0.0194, 0.1171, 0.4824]], "relaxed_in": "r²SCAN+U (U = 1 eV on V)", "starting_structure": "a calculated one from the Materials Project"}, "ground_state": {"method": "r²SCAN+U", "program": "our DFT code", "energy_above_hull_meV_per_atom": 57, "magnetic_order": "ferromagnetic", "kind_of_order_is_decided_in_this_method": false}, "notes_on_the_results": {"notes": ["The remaining notes are on the crystal's structure and ground state.", "The magnetic order is undecided, since the lowest states are too close to rank with confidence.", "The gap depends on the order: in r²SCAN+U and on the same k-points, another state, with opposed spins and no net moment, has a gap that is 0.09 eV wider."]}, "run_times": {"this_property": ["Our DFT code, r²SCAN+U single point with Bader charges (22 atoms, 240 k-points, spin-polarised): 58 s on 16 vCPUs (Intel Xeon)."]}}